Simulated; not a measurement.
{"material": "Ruddlesden–Popper Ca₄Sn₃O₁₀, stress-free", "wanted": "its permittivity, soft modes and gap, as a capacitor's dielectric", "series": ["Ruddlesden–Popper A₄Sn₃O₁₀, stress-free: A changes", "Ruddlesden–Popper Ca₄M₃O₁₀, stress-free: M changes", "Ruddlesden–Popper Caₙ₊₁SnₙO₃ₙ₊₁, stress-free: n changes"], "method": "Plane-wave PAW DFT in VASP 6.6.1 (a patched build, r10), at 0 K and without spin, in a neutral periodic cell, Ca₈Sn₆O₂₀. It has a cutoff of 600 eV, mostly the GW potentials, a correction for Pulay stress, and 16 k-points, moved a quarter of a step off Γ. The learned potential PET-MAD searched for distortions from 34 shaken starts, and PBEsol relaxed its lowest minimum. Each functional relaxed the atoms and the lattice itself, and went on downhill wherever a vibration at Γ was unstable, alone or with a strain, whose stiffness was taken from the learned potential. So only distortions with this cell's period were tried. Force constants are by central differences: along all 99 directions in PBEsol, and along the soft and polar ones (14 in r²SCAN+rVV10 and 14 in the LDA) in the others, with PBEsol's between the rest. Optical permittivities and Born charges are by perturbation theory, which VASP doesn't have for meta-GGAs. So each permittivity that is labelled r²SCAN+rVV10 has that functional's structure and forces, but PBEsol's optical part and Born charges on that structure. For fields of 1 MV/cm, the atoms are relaxed at fixed strain under the field's forces on their zero-field Born charges, with the symmetry that the field leaves. Gaps are on a finer mesh through Γ. A hybrid's is for the r²SCAN+rVV10 structure, as PBEsol's gap there plus the hybrid's change from it on a coarse mesh. The dielectric-dependent hybrid is PBE0 with its share of exact exchange set to 1 over PBEsol's mean optical permittivity there.", "definitions": "Permittivities are relative and at fixed strain, for one domain with classical ions at 0 K, and have no part from moving walls, hopping defects or carriers. a, b and c are the conventional axes of the ideal Ruddlesden–Popper structure, as this cell deforms them. Where it shears them, values along a, b and c are along the three perpendicular directions that lie nearest to them. A mean is a third of the trace. A numerical range is for every force constant being 0.1 eV/Å² stiffer or softer, and a permittivity is given as over a value where a direction that carries a dipole is too flat to resolve. The permittivity between two fields is the change in electric displacement over the change in field, each applied to the relaxed cell. An axis's soft mode is the lowest transverse vibration that gives at least a tenth of the ions' permittivity along it, or else the one that gives most. Where several give about a tenth, a slight change in the forces can change which that is. A negative frequency is an imaginary one. A polar distortion is one that allows a polarisation which the ions on their ideal sites wouldn't, and may be only a dopant's off-centring. Shifts are from the nearest ideal sites, less the anions' mean shift. Their polarisation has no part from the electrons, and includes that of the atoms that move around a dopant or vacancy, which isn't ferroelectricity. Space groups hold within 0.012 Å, and coordinations are Hoppe's effective ones. A cell's framework is the bonds of the cations on Sn's sites, up to 1.3 times each one's mean length. The cell counts as its phase while it keeps most of the ideal framework's bonds, gains few others, and keeps roughly its shape, so it may be tilted, distorted, or rebuilt around a dopant.", "known_errors": ["Against measurements, where the first method is judged by marks that were set beforehand. In these checks alone, a cell with any polar distortion counts as having a 1/ε of 0, since none of the measured crystals is ferroelectric.", "1/ε of zirconates, hafnates, scandates and like perovskites at room temperature, in r²SCAN+rVV10, PBEsol and the LDA: 22 values are off by a mean 10%, 13% and 11%, or with signs −2.5%, −8% and −2.3% (mark 20%). That passes.", "1/ε between undoped oxides or their axes, in r²SCAN+rVV10, PBEsol and the LDA: 20 changes are off by 23%, 24% and 26% of their mean size (mark 50%); the sign is right in 20, 20 and 20 of 20 (mark 80%). That passes. Scored again afterwards, with each polar cell's own permittivity: 20 changes are off by 24%, 26% and 26% of their mean size; the sign is right in 20, 19 and 20 of 20.", "The permittivity in a field has no check against measurements for such oxides.", "Undoped oxides' soft modes at room temperature, in r²SCAN+rVV10, PBEsol and the LDA: 11 values are off by a mean 17%, 27% and 15%, or with signs −14%, −27% and −9% (mark 15%). That misses.", "Undoped oxides' lattice constants at room temperature, in r²SCAN+rVV10, PBEsol and the LDA: 12 values are off by a mean 0.2%, 0.3% and 1.2%, or with signs −0.2%, −0.3% and −1.2% (mark 0.5%). That passes.", "Undoped oxides' optical permittivity, which for the first method is PBEsol's on its structure, in r²SCAN+rVV10, PBEsol and the LDA: 7 values are off by a mean 15%, 16% and 15%, or with signs 15%, 16% and 15% (mark 10%). That misses.", "Undoped oxides' gaps, mostly optical ones, in HSE06, the dielectric-dependent hybrid, r²SCAN+rVV10, PBEsol and the LDA: 18 values are off by a mean 8%, 6%, 29%, 42% and 40%, or with signs −2.6%, 3.0%, −29%, −42% and −40% (mark 10%); 11 changes are off by 38%, 20%, 38%, 48% and 43% of their mean size (mark 50%); the sign is right in 10, 11, 10, 9 and 10 of 11 (mark 80%). That passes.", "A ferroelectric cell's permittivity is that of one frozen domain. So a dopant or strain that makes it more polar can lower it here, and yet raise it at room temperature, by bringing the Curie point nearer. No such permittivity has a check against measurements.", "A finer k-mesh moved a soft mode's force constant by up to 0.1 eV/Å² in rutile, anatase and SrTiO₃, which is about 3% of a permittivity of 100, and 30% of one of 1,000. Equivalent axes can differ by as much. Four cases were repeated whole on finer meshes, which moved their gaps by under 1%.", "In the first 63 repeats in Quantum ESPRESSO, with other potentials, PBEsol's 1/ε differed by a median 3%. Soft crystals differed more: KTaO₃'s permittivity was about 330 here and 2,500 there, and BaO's 109 and 75.", "The learned potential slightly favours polar forms. Of the first 135 cells that were searched again from another seed, two ended lower, by 1 and 4 meV per formula unit. "], "static_permittivity_along_a_b_c": {"r²SCAN+rVV10": [13.8, 13.8, 14.6], "PBEsol": [14.8, 14.8, 16.6], "LDA": [13.9, 13.9, 15.7]}, "mean_static_permittivity": {"r²SCAN+rVV10": 14.1, "PBEsol": 15.4, "LDA": 14.5}, "principal_static_permittivities": {"r²SCAN+rVV10": [13.4, 13.7, 15.0], "PBEsol": [14.3, 14.9, 17.0], "LDA": [13.4, 14.0, 16.0]}, "optical_permittivity_along_a_b_c": {"PBEsol": [4.21, 4.21, 4.14], "LDA": [4.14, 4.14, 4.08]}, "along c (the most polarisable axis in PBEsol)": {"static_permittivity's_numerical_range": {"r²SCAN+rVV10": [14.3, 15.0], "PBEsol": [16.1, 17.2], "LDA": [15.3, 16.2]}, "permittivity_between_fields_of_±1_MV_per_cm": {"r²SCAN+rVV10": 14.6, "PBEsol": 16.6, "LDA": 15.7}, "polarisation_gained_in_each_field_uC_per_cm2": {"r²SCAN+rVV10": [1.21, 1.21], "PBEsol": [1.38, 1.38], "LDA": [1.3, 1.3]}, "energy_stored_in_each_field_J_per_cm3": {"r²SCAN+rVV10": [0.6, 0.6], "PBEsol": [0.69, 0.69], "LDA": [0.65, 0.65]}}, "soft_mode_along_a_b_c_per_cm": {"r²SCAN+rVV10": [307, 307, 199], "PBEsol": [294, 294, 152], "LDA": [307, 307, 158]}, "its_share_of_the_ions'_permittivity": {"r²SCAN+rVV10": [0.14, 0.14, 0.22], "PBEsol": [0.15, 0.15, 0.15], "LDA": [0.16, 0.16, 0.11]}, "the_cell's_lowest_and_highest_optical_vibration_per_cm": {"PBEsol": [75, 685]}, "gap_eV": {"r²SCAN+rVV10": 3.41, "PBEsol": 2.68, "LDA": 2.93, "HSE06": 4.4, "dielectric-dependent hybrid": 5.05}, "dielectric-dependent_hybrid's_share_of_exact_exchange": 0.241, "space_group": {"r²SCAN+rVV10": "P2_1/c", "PBEsol": "P2_1/c", "LDA": "P2_1/c"}, "a_b_c_A": {"r²SCAN+rVV10": [3.968, 3.968, 27.619], "PBEsol": [3.979, 3.979, 27.593], "LDA": [3.938, 3.938, 27.312]}, "angles_deg": {"r²SCAN+rVV10": [90.7, 90.7, 88.3], "PBEsol": [90.7, 90.7, 88.2], "LDA": [90.7, 90.7, 88.0]}, "volume_per_formula_unit_A3": {"r²SCAN+rVV10": 217.28, "PBEsol": 218.25, "LDA": 211.6}, "mean_polar_shift_of_Sn_along_a_b_c_A": {"r²SCAN+rVV10": [0.0, 0.0, 0.0], "PBEsol": [0.0, 0.0, 0.0], "LDA": [0.0, 0.0, 0.0]}, "mean_angle_at_the_anions_that_join_octahedra_deg": {"r²SCAN+rVV10": 146.6, "PBEsol": 145.6, "LDA": 145.2}, "what_explains_them_in_r²SCAN+rVV10": {"by_element": {"Ca": {"mean_bond_A": 2.396, "shortest_bond_A": 2.245, "coordination": 6.0, "largest_shift_A": 0.35, "mean_PBEsol_born_charge_along_a_b_c_e": [2.39, 2.39, 2.48]}, "Sn": {"mean_bond_A": 2.063, "shortest_bond_A": 2.039, "coordination": 6.0, "largest_shift_A": 0.13, "mean_PBEsol_born_charge_along_a_b_c_e": [4.23, 4.23, 3.9]}, "O": {"largest_shift_A": 0.64, "mean_PBEsol_born_charge_along_a_b_c_e": [-2.22, -2.22, -2.16]}}, "framework's_bonds": {"ideal": 36, "lost": 0, "new": 0}, "valence_edge": {"over_the_mean_potential_at_the_oxygen_cores_eV": 121.53, "elements'_shares": {"O": 0.93}}, "conduction_edge": {"over_the_mean_potential_at_the_oxygen_cores_eV": 124.94, "elements'_shares": {"O": 0.5, "Sn": 0.38, "Ca": 0.12}}}, "run_times": ["a search with the learned potential PET-MAD, 3 runs (16 to 34 atoms): 34 to 185 s each on 16 vCPUs (AMD EPYC, Intel Xeon).", "PBEsol relaxation in VASP, 2 runs (34 atoms): 213 to 535 s each on 32 vCPUs (AMD EPYC, Intel Xeon).", "PBEsol forces on displaced atoms in VASP, 5 runs (34 atoms): 1,288 to 2,095 s each on 32 vCPUs (AMD EPYC).", "r²SCAN+rVV10 relaxation in VASP (34 atoms): 1,286 s on 32 vCPUs (AMD EPYC).", "PBEsol permittivity and Born charges by perturbation theory in VASP, 2 runs (34 atoms): 1,903 to 3,437 s each on 32 vCPUs (AMD EPYC).", "r²SCAN+rVV10 forces on displaced atoms in VASP, 5 runs (34 atoms): 1,057 to 1,287 s each on 32 vCPUs (AMD EPYC, Intel Xeon).", "r²SCAN+rVV10 relaxation under constant forces in VASP (34 atoms): 1,066 s on 32 vCPUs (AMD EPYC).", "r²SCAN+rVV10 levels on a fine mesh in VASP (34 atoms): 336 s on 32 vCPUs (AMD EPYC).", "PBEsol relaxation under constant forces in VASP (34 atoms): 272 s on 32 vCPUs (Intel Xeon).", "PBEsol levels on a fine mesh in VASP, 2 runs (34 atoms): 280 to 333 s each on 32 vCPUs (AMD EPYC).", "LDA relaxation in VASP (34 atoms): 424 s on 32 vCPUs (AMD EPYC).", "LDA forces on displaced atoms in VASP, 3 runs (34 atoms): 231 to 996 s each on 32 vCPUs (AMD EPYC).", "LDA permittivity and Born charges by perturbation theory in VASP (34 atoms): 1,889 s on 32 vCPUs (AMD EPYC).", "LDA relaxation under constant forces in VASP (34 atoms): 328 s on 32 vCPUs (AMD EPYC).", "LDA levels on a fine mesh in VASP (34 atoms): 199 s on 32 vCPUs (AMD EPYC).", "HSE06 single point in VASP, 3 runs (16 to 34 atoms): 238 to 1,403 s each on 32 vCPUs (AMD EPYC, Intel Xeon).", "dielectric-dependent hybrid single point in VASP (34 atoms): 908 s on 32 vCPUs (Intel Xeon).", "PBEsol relaxation in VASP, 4 runs (16 to 20 atoms): 96 to 178 s each on 16 vCPUs (AMD EPYC, Intel Xeon).", "PBEsol forces on displaced atoms in VASP, 3 runs (16 to 20 atoms): 248 to 704 s each on 16 vCPUs (AMD EPYC, Intel Xeon).", "r²SCAN+rVV10 relaxation in VASP, 2 runs (16 to 20 atoms): 691 to 951 s each on 16 vCPUs (AMD EPYC).", "PBEsol permittivity and Born charges by perturbation theory in VASP, 2 runs (16 to 20 atoms): 528 to 832 s each on 16 vCPUs (AMD EPYC).", "r²SCAN+rVV10 forces on displaced atoms in VASP, 3 runs (16 to 20 atoms): 694 to 915 s each on 16 vCPUs (AMD EPYC).", "LDA relaxation in VASP, 2 runs (16 to 20 atoms): 183 to 184 s each on 16 vCPUs (AMD EPYC, Intel Xeon).", "LDA forces on displaced atoms in VASP, 2 runs (16 to 20 atoms): 131 to 528 s each on 16 vCPUs (AMD EPYC).", "PBEsol levels on a fine mesh in VASP, 2 runs (16 to 20 atoms): 136 to 185 s each on 16 vCPUs (AMD EPYC, Intel Xeon)."]}